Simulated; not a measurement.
{"formula": "Sc5Cu2Sb", "space_group": "I4/mcm", "property": "Mössbauer parameters", "of": {"nucleus": "121Sb"}, "method": {"name": "r²SCAN", "program": "dft", "known_error": "In our tests its isomer shifts missed 16 measured ones by 0.5 mm/s on average, and its quadrupole couplings missed 83 measured ones of various elements, three of them Sb's, by 10% in the median."}, "notes": ["The parameters are for atoms at rest. Velocities are for the γ ray of 37.13 keV. The coupling is eQVzz, for the ground level's tabulated quadrupole moment Q of −543 mb (Stone, IAEA, INDC(NDS)-0833, 2021).", "The isomer shift is against InSb, from the density at the nucleus by a straight line that is fitted to the measured shifts of 16 sites. In our tests that line put InSb itself at +0.47 mm/s, and not at zero. How well it ranks similar crystals hasn't been tested.", "Spin–orbit coupling is left out, which can move the gradients at and beside Sb. In our tests it moved some heavy elements' by next to nothing, and Bi's in Bi₂Se₃ by over half."], "structure": {"cell": {"a": 7.39, "c": 11.988}, "sites": [["Sc", "4c", 0, 0, 0], ["Sc", "16l", 0.1558, 0.6558, 0.14], ["Cu", "8h", 0.3696, 0.8696, 0], ["Sb", "4a", 0, 0, 0.25]], "relaxed_in": "r²SCAN", "starting_structure": "a calculated one from the Alexandria database"}, "values": {"sites": {"Sb": {"isomer_shift_mm_per_s": 1.86, "quadrupole_coupling_mm_per_s": 2.13, "Vzz_1e21_V_per_m2": -4.86, "asymmetry": 0, "Vzz_axis": "along c (towards a neighbouring Sc)"}}}, "ground_state": {"method": "r²SCAN", "program": "dft", "energy_above_hull_meV_per_atom": 16, "magnetic_order": "none"}, "notes_on_the_results": {"notes": ["By Löwdin's projections, Sb's valence shell holds 1.57 s and 4.14 p electrons, of which the p orbital along the axis of Vzz holds 1.38 electrons, and the two across it 1.38 each on average. These counts move charge from anions to cations, so they compare only between sites with like neighbours, and to about 0.03 electron. In our tests an imbalance of under 0.2 electron followed the gradient poorly. In a few test crystals an s electron was worth about −19 mm/s of shift, and a p electron +1."]}, "run_times": {"this_property": ["r²SCAN single point with electric field gradients, 2 runs (16 atoms): 9 s (7×7×7 k-mesh) and 16 s (600 k-points) on 16 vCPUs (AMD EPYC).", "r²SCAN single point (16 atoms, 7×7×7 k-mesh): 17 s on 16 vCPUs (AMD EPYC).", "Together these used 11 vCPU-minutes."]}}